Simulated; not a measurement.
{"formula": "Ba7PtAu4", "space_group": "Cm", "property": "Bader charges", "method": {"name": "r²SCAN, with Bader's analysis of the density", "program": "our DFT code", "known_error": "In our tests on over 100 crystals, our DFT code's and VASP's mean charges of an element differed by 0.01 e in the median, and by about 0.3 e at most, in perchlorates, where our DFT code's match a calculation with all the electrons."}, "notes": ["Sites are numbered by element in the order of the structure's list, and are given only where an element's atoms differ by 0.05 e or more.", "A Bader charge is not an oxidation state: in a salt it's usually smaller, and in an alloy it also counts how the atoms share the space.", "Our own script averages the atoms' charges, and gives any maximum of the density on a bond between two like atoms of a non-metal or metalloid to those atoms.", "Electrons between the atoms, as in an electride, count as an atom's unless the density has a maximum there.", "The values leave out spin–orbit coupling."], "values": {"mean_charges_e": {"Ba": 1.12, "Pt": -1.74, "Au": -1.53}, "charges_of_unlike_sites_e": {"Ba1": 1.09, "Ba2": 1.09, "Ba3": 1.14, "Ba4": 1.12, "Ba5": 1.14, "Ba6": 1.11, "Ba7": 1.15, "Au1": -1.54, "Au2": -1.54, "Au3": -1.61, "Au4": -1.42}, "mean_basin_volumes_Å3": {"Ba": 34.3, "Pt": 43.3, "Au": 47.9}}, "structure": {"cell": {"a": 15.363, "b": 4.586, "c": 13.974, "beta": 105.17}, "sites": [["Ba", "2a", 0, 0, 0], ["Ba", "2a", 0.0735, 0, 0.5588], ["Ba", "2a", 0.2891, 0, 0.4122], ["Ba", "2a", 0.3815, 0, 0.7279], ["Ba", "2a", 0.5386, 0, 0.2708], ["Ba", "2a", 0.6914, 0, 0.8261], ["Ba", "2a", 0.7635, 0, 0.1359], ["Pt", "2a", 0.1489, 0, 0.203], ["Au", "2a", 0.0366, 0, 0.7784], ["Au", "2a", 0.3361, 0, 0.9652], ["Au", "2a", 0.7349, 0, 0.5884], ["Au", "2a", 0.9166, 0, 0.3493]], "relaxed_in": "r²SCAN", "starting_structure": "a calculated one from the Alexandria database"}, "ground_state": {"method": "r²SCAN", "program": "our DFT code", "energy_above_hull_meV_per_atom": 21, "magnetic_order": "none"}, "run_times": {"this_property": ["Our DFT code, r²SCAN single point with Bader charges (12 atoms, 225 k-points): 47 s on 16 vCPUs (AMD EPYC)."]}}